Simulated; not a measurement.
{"formula": "SiSe2", "space_group": "I-42d", "property": "point defect", "of": {"defect": "Br on Se's site"}, "method": {"name": "DD-RSH-CAM supercell at one k-point, with the atoms held where r²SCAN+rVV10 left them after a search in PBEsol, and corrected for its size", "program": "VASP 6.6.1, with our DFT code for the band gap and the permittivities, and pydefect 0.10.1 for the correction", "known_error": "Seventeen donors' levels were 0.19 eV from measured ones on average, but the six deeper than 0.1 eV were 0.4 off and the worst 1.7."}, "notes": ["Charges from +1 to −1 were calculated, in a supercell of 48 atoms whose images lie 11.6 Å apart. There, at one mean-value k-point, away from Γ, VASP relaxed twelve defect structures with PBEsol, and then, with r²SCAN+rVV10, the best at each charge that the defect held. A relaxation stops, often at its first step in the second functional, once it is predicted to gain under 4 meV more in the first or 8 meV in the second, and that gain is counted. One that runs out of steps may have up to 50 meV left. The size correction (after Kumagai and Oba) uses a static permittivity of 7.8 to 8.6 by axis.", "Only the nearest neighbours are listed, so longer bonds may be left out.", "The remaining notes are on the crystal's structure and ground state.", "The gap in r²SCAN+rVV10 is typically 20 to 30% too narrow, by our tests."], "caution": "Some of these results are doubtful; see the notes after them.", "structure": {"cell": {"a": 5.784, "c": 9.17}, "sites": [["Si", "4a", 0, 0, 0], ["Se", "8d", 0.2334, 0.25, 0.125]], "relaxed_in": "r²SCAN+rVV10", "starting_structure": "a calculated one from the Alexandria database"}, "values": {"host_band_gap_eV": 3.69, "stable_charges": [1, 0, -1], "transition_levels": [{"charges": "+1/0", "above_valence_band_eV": 2.28, "below_conduction_band_eV": 1.41}, {"charges": "0/-1", "above_valence_band_eV": 2.46, "below_conduction_band_eV": 1.24}]}, "ground_state": {"method": "r²SCAN+rVV10", "program": "our DFT code", "energy_above_hull_meV_per_atom": 0, "magnetic_order": "none"}, "notes_on_the_results": {"notes": ["VASP then ran DD-RSH-CAM on three of the defect's structures and on the perfect cell, with the atoms held. Those are the states that were stable in r²SCAN or might become so, and the hybrid hasn't tested any other charge. The valence-band top is the perfect cell's highest level, moved by r²SCAN's step from its k-point to the true top, and the gap of 3.7 eV is DD-RSH-CAM's by our DFT code. DD-RSH-CAM's share of exact exchange falls from 100% at short range to 17% at long range, which is the inverse of the crystal's electronic permittivity, and is half way between at 0.4 Å.", "As the Fermi level rises through the gap, the defect's charge goes from +1 to 0, then −1. (+1/0) lies 2.28 eV above the valence-band top and 1.41 eV below the conduction-band bottom. (0/−1) lies 2.46 eV above the valence-band top and 1.24 eV below the conduction-band bottom.", "Counting from the valence-band top, the study from r²SCAN+rVV10's energies, in HSE06's gap of 3.3 eV, has (+1/0) at 1.95 eV; (0/−1) at 2.16 eV. That puts (+1/0) 1.32 eV and (0/−1) 1.12 eV below HSE06's conduction-band bottom.", "At a charge of +1, it has 2 Si at 2.43 Å, where Se had 2 Si at 2.29 Å. At a charge of 0, with one unpaired electron and 42% of the atoms' spin on one Si, it has 1 Si at 2.22 Å, where Se had 2 Si at 2.29 Å (of which 1 Si is now 3.69 Å away), and one Si atom has moved 1.4 Å away from the defect's site. At a charge of −1, it has 1 Si at 2.22 Å, where Se had 2 Si at 2.29 Å (of which 1 Si is now 3.94 Å away), and one Si atom has moved 1.7 Å away from the defect's site.", "The charge 0 is stable by only 0.09 eV, which is within this method's error, so it may not be stable at all.", "Another form of this crystal is 4 meV per atom lower, so this one may be unstable to a distortion that this supercell can't hold."]}, "run_times": {"this_property": ["Our DFT code, r²SCAN DFPT permittivity and Born charges with their ground state (6 atoms, 5×5×5 k-mesh, further k-points of its own for the field's response): 22 s on 4 vCPUs (Intel Xeon).", "Our DFT code, RPA@r²SCAN dielectric matrix at one q-point with its ground state (6 atoms, 4 k-points, 640 empty bands, 150 eV screening cutoff): 15 s on 16 vCPUs (Intel Xeon).", "Our DFT code, DD-RSH-CAM single point (6 atoms, 75 k-points): 30 s on 16 vCPUs (Intel Xeon).", "Our DFT code, DD-RSH-CAM's screened stand-in single point with band energies (6 atoms, 75 k-points, bands at 4 k-points): 40 s on 16 vCPUs (Intel Xeon).", "Our DFT code, r²SCAN single point, 2 runs (6 atoms): 6 s (75 k-points) and 8 s (245 k-points) on 4 vCPUs (AMD EPYC).", "Our DFT code, r²SCAN single point with band energies, 3 runs (6 atoms, 75 k-points): from 7 s (bands at 17 k-points) to 12 s (bands at 60 k-points) on 4 vCPUs (AMD EPYC), summing to 27 s.", "Our DFT code, HSE06 single point with band energies (6 atoms, 75 k-points, bands at 4 k-points): 46 s on 16 vCPUs (Intel Xeon).", "Our DFT code, r²SCAN single point with band energies (6 atoms, 5×5×5 k-mesh, bands at 4 k-points): 12 s on 4 vCPUs (Intel Xeon).", "Our DFT code, r²SCAN DFPT Γ-point phonons, permittivity and Born charges with their ground state (6 atoms, 5×5×5 k-mesh, further k-points of its own for the field's response): 9 s on 16 vCPUs (AMD EPYC).", "pydefect, finite-size charge corrections, 13 runs: 2 to 3 s each on 4 vCPUs (AMD EPYC), summing to 35 s.", "Its runs, timed or not, include those on the perfect crystal, and the semilocal search for the defect's structures."]}}